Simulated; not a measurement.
{"formula": "Fe2O(SO4)2", "space_group": "C2/m", "property": "surface energy and band edges", "of": {"face": "(1 0 -1)", "termination": "O, with FeO2 at 0.27 Å beneath it as cut"}, "method": {"name": "r²SCAN+U (U = 2.5 eV on Fe) on a slab, with HSE06 for the band edges that are marked so", "program": "dft", "known_error": "Magnets with a gap are untested, and on ten faces of other crystals ionisation energies were on average 0.8 eV too low in r²SCAN and 0.4 eV off in HSE06, and up to 1.7 and 1.1 too low. No slab in those tests had a U."}, "notes": ["The slab was started in the crystal's magnetic order, and no other was tried at the face.", "The band edges are the crystal's own, and leave out the face's states in the gap.", "The moments are sizes, for each element's outermost atoms, however deep those lie. Each is within a sphere whose radius is about 0.4 of its atom's shortest bond, so a change in that bond at the face changes the value by that alone.", "The cut breaks 6.4 Fe–O (1.94 to 2.01 Å) bonds per nm², for the two new faces together.", "With a U, the d or f electrons at a face may have several states, and no other was sought.", "The slab is bare and stoichiometric. A learned potential (PET-OMat) chose its cut and starting positions, from which r²SCAN+U relaxed it, with its middle held. A reconstruction may have been missed.", "The remaining notes are on the crystal's structure and ground state.", "In our tests on oxides, the gap in r²SCAN with a U missed measured ones by 0.5 eV on average, and was about as often too wide as too narrow.", "r²SCAN+U can choose the wrong magnetic order, or give one to a crystal that really has none."], "values": {"surface_energy_J_per_m2": 0.45, "ionisation_energy_eV": 7.89, "electron_affinity_eV": 5.09, "ionisation_energy_hse06_eV": 8.71, "electron_affinity_hse06_eV": 4.81, "gap_at_face_eV": 2.48, "filled_surface_states_above_valence_top_eV": 0.22, "empty_surface_states_below_conduction_bottom_eV": 0.1, "tensile_surface_stress_averaged_over_directions_N_per_m": 1.2, "outer_atoms_move_out_from_slab_middle_A": {"O": -0.35}, "moment_within_spheres_of_topmost_atoms_μB": {"Fe": 3.71}, "their_moment_within_spheres_in_the_crystal_μB": {"Fe": 3.81}}, "structure": {"cell": {"a": 12.9, "b": 6.359, "c": 10.021, "beta": 130.92}, "sites": [["Fe", "4i", 0.0517, 0, 0.4056], ["Fe", "4i", 0.3009, 0, 0.8549], ["S", "4i", 0.1644, 0, 0.0314], ["S", "4i", 0.3922, 0, 0.6267], ["O", "4i", 0.0328, 0, 0.8499], ["O", "4i", 0.124, 0, 0.6474], ["O", "4i", 0.2423, 0, 0.4844], ["O", "4i", 0.2804, 0, 0.0326], ["O", "4i", 0.4271, 0, 0.8023], ["O", "8j", 0.047, 0.3155, 0.3865], ["O", "8j", 0.1745, 0.1864, 0.1262]], "relaxed_in": "r²SCAN+U (U = 2.5 eV on Fe)", "starting_structure": "a calculated one from the Materials Cloud three-dimensional crystals database, as copied in the data set Massive Atomic Diversity", "slab": {"atoms": 260, "thickness_A": 24.7, "surface_cell": {"a": 11.75, "b": 11.74, "gamma": 114.4}}}, "ground_state": {"method": "r²SCAN+U", "program": "dft", "energy_above_hull_meV_per_atom": 5, "magnetic_order": "antiferromagnetic"}, "run_times": {"this_property": ["The learned potential PET-OMat, first guess at the structure, which DFT may not use (52 atoms): 18 s on 4 vCPUs (AMD EPYC).", "The learned potential PET-OMat, screening and relaxations of candidate slabs, 5 runs: from 12 s (at most 96 atoms) to 18 min (at most 200 atoms, 8 faces) on 16 vCPUs, summing to 29 min.", "r²SCAN+U relaxation in a fixed cell, 6 runs (spin-polarised, cell with vacuum): from 54 s (52 atoms, 6 k-points, 6 steps) to 14 min (260 atoms, 4 k-points, 7 steps) on 16 vCPUs (AMD EPYC), summing to 32 min.", "r²SCAN+U single point, 12 runs (spin-polarised): from 25 s (52 atoms, 20 k-points) to 7.9 min (260 atoms, 4 k-points, cell with vacuum) on 16 vCPUs (AMD EPYC), summing to 23 min.", "r²SCAN+U single point with band energies, 4 runs (spin-polarised): from 20 s (52 atoms, 12 k-points, bands at 1 k-point) to 13 min (260 atoms, 4 k-points, bands at 14 k-points, cell with vacuum) on 16 vCPUs, summing to 30 min.", "HSE06 single point with band energies (52 atoms, 12 k-points, bands at 6 k-points, spin-polarised): 1.9 min on 32 vCPUs (AMD EPYC).", "HSE06 single point, 2 runs (spin-polarised, cell with vacuum): 44 min (104 atoms, 2 k-points) and 4.0 h (156 atoms, 4 k-points) on 32 vCPUs (AMD EPYC).", "HSE06 single point (52 atoms, 4 k-points, spin-polarised, cell with vacuum): 51 min on 16 vCPUs (AMD EPYC).", "Together these used 195 vCPU-hours.", "These runs were for 3 cuts of its faces together."]}}